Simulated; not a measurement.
{"formula": "Sr2CaMg2", "space_group": "P4/mbm", "property": "relaxed structure and formation energy", "method": {"name": "r²SCAN", "program": "dft", "known_error": "On alloys and other crystals with few anions or none in our tests, it missed measured formation enthalpies by 0.05 eV per atom and volumes by 1.5% on average. Its competing phases and elements may have used any of our builds. Put on one zero, their energies agreed within 0.13 meV per atom in nine of ten, but about one magnetic run in fifty ended in another state."}, "notes": ["A learned potential took the relaxation's first steps, and DFT finished it. No distortion of lower symmetry was looked for, except any that an order of spins or orbitals brings, so the crystal may be unstable against one.", "The hull is built from a list of measured and predicted phases of these elements, in the same method. Most of those were relaxed by a learned potential and then loosely by DFT, which in a few left the potential's cell as it was.", "The states at the Fermi level are averaged over about 0.1 eV.", "The formation energy is relative to fcc Sr (ferromagnetic in r²SCAN, unlike the real metal; the moments lower that metal by about 8 meV per Sr atom), fcc Ca and hcp Mg.", "Our list of phases has no other structure of this formula, so none was compared."], "values": {"formation_energy_eV_per_atom": -0.008, "energy_above_hull_meV_per_atom": 71, "cohesive_energy_eV_per_atom": 1.83, "band_gap_eV": 0.0, "states_at_fermi_level_per_eV_per_atom": 0.98, "unenhanced_sommerfeld_coefficient_mJ_per_K2_per_mol_of_atoms": 2.3, "density_g_per_cm3": 2.16, "volume_Å3_per_atom": 40.49, "magnetic_order": "none", "dimensions_of_bonding": 3, "is_polar": false, "nearest_neighbours_Å": {"Mg–Mg": 3.14, "Ca–Mg": 3.59, "Sr–Mg": 3.61}, "neighbours": {"Sr": "6 Mg (2 at 3.61 and 4 at 3.66 Å) and 4 Ca at 4.17 Å", "Ca": "4 Mg at 3.59 Å and 8 Sr at 4.17 Å [distorted cuboctahedron]", "Mg": "1 Mg at 3.14 Å, 2 Ca at 3.59 Å and 6 Sr (2 at 3.61 and 4 at 3.66 Å)"}, "lowest_mixture_of_other_formulas": [{"formula": "CaMg2", "space_group": "P6_3/mmc", "share_of_atoms": 0.6, "formation_energy_eV_per_atom": -0.131, "structure_is_from": "the Materials Project"}, {"formula": "Sr", "share_of_atoms": 0.4}], "energy_above_that_mixture_meV_per_atom": 71}, "structure": {"cell": {"a": 9.056, "c": 4.937}, "sites": [["Sr", "4g", 0.1716, 0.6716, 0], ["Ca", "2b", 0, 0, 0.5], ["Mg", "4h", 0.3776, 0.8776, 0.5]], "relaxed_in": "r²SCAN", "before_relaxation": {"source": "a calculated one from the Alexandria database", "space_group": "P4/mbm", "cell": {"a": 9.142, "c": 4.781}, "sites": [["Sr", "4g", 0.1712, 0.6712, 0], ["Ca", "2b", 0, 0, 0.5], ["Mg", "4h", 0.3771, 0.8771, 0.5]]}}, "notes_on_the_results": {"notes": ["The relaxation ended with a net 0.28 μB in its cell of 10 atoms, which counts as only a trace, so the final run had no spin."]}, "run_times": {"relaxation_and_ground_state": ["The learned potential PET-MAD, first guess at the structure, which DFT may not use (10 atoms): 10 s on 4 vCPUs (Intel Xeon).", "r²SCAN single point, 3 runs (10 atoms): from 12 s (80 k-points, light settings) to 68 s (24 k-points, spin-polarised) on 4 vCPUs (Intel Xeon), summing to 2.1 min.", "r²SCAN relaxation, 2 runs (10 atoms): 14 s (250 k-points, 5 steps) and 32 s (90 k-points, spin-polarised, 4 steps) on 16 vCPUs (Intel Xeon).", "r²SCAN single point with band energies (10 atoms, 108 k-points, bands at 77 k-points): 6 s on 16 vCPUs (AMD EPYC).", "Together these used 23 vCPU-minutes."]}}